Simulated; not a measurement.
{"material": "amorphous SiO₂/largely crystalline HfO₂ with an oxide layer of 50% Ce and 50% Sn", "family": "dipole layers between amorphous silica and largely crystalline hafnia", "design": {"dopant": "Sn", "codopant": "Ce", "share": 50}, "added_cations_1e14_per_cm2": {"Ce": 3.63, "Sn": 3.63}, "method": "Learned potentials made this structure. NEP89 quenched the two films, and PET-MAD relaxed them, and then, with every mass set to 25 u, melted the middle of the stack at 5000 K, held it at 3200 K for 4.5 ps, cooled it to 1400 K in 9 ps and then to 100 K, and relaxed it. r²SCAN at 500 eV (PAW, Γ point, dipole correction) then relaxed it for up to 12 steps, towards 0.12 eV/Å. Atoms tagged 0 stayed where the potentials put them, and those tagged 2 moved as one body. The undoped stacks' and crystalline oxides' values were calculated beforehand in the DFT code, with the same PAW files. A threshold shift is the vacuum step of a blank, which is the same stack with a layer of HfO₂, less this stack's.", "check_against_measurements": "This method missed its check: for six elements, differences between mean shifts were 0.32 V off, where 0.25 was allowed and predicting no change gives 0.44. That supports a large change's direction, and not its size. The other quantities are unchecked. No measured shift was compared for Ce. No measured shift was compared for Sn.", "limits": "There is no silicon channel, gate metal or fixed charge, and the layer was put at the interface by hand. The potentials have no explicit long-range electrostatics. PET-MAD's energies favour large dipoles more than r²SCAN's do, so it probably exaggerates differences between layers. The slab's free faces can set its gap. The melt's height is fixed by an assumed volume for each oxide, which the added thickness mostly repeats.", "note": "This is one small glass. Its step scatters from glass to glass by 0.6 to 1.2 V, depending on the layer, so only the mean of many is a prediction. A state's shares are as the DFT code divides it among the atoms, and another division would give other shares.", "zero_of_the_shifts": "The blank only adds HfO₂ to HfO₂, which should shift nothing, yet its vacuum step lies 0.26 ± 0.05 V from that of the stack with no layer, for an unknown cause. So the zero of these shifts is unsure by about that much, and those from the blank were mostly more negative than the measured ones.", "threshold_shift_of_all_cells_V": {"mean": -0.331, "standard_error": 0.055, "cells": 119, "mean_from_the_stack_with_no_layer": -0.073}, "left_out_of_the_mean_because": "the gap was under 0.2 eV", "r2SCAN": {"vacuum_step_hafnia_less_silica_eV": -1.058, "slab_gap_eV": 0.048, "highest_filled_state_shares": {"O": 0.94, "Si": 0.06, "Hf": 0.0, "Sn": 0.0, "Ce": 0.0}, "lowest_empty_state_shares": {"O": 0.04, "Si": 0.0, "Hf": 0.0, "Sn": 0.0, "Ce": 0.96}, "threshold_shift_V": -0.325, "largest_force_left_eV_per_angstrom": 0.098, "dopants": {"Ce": {"effective_coordination_number": 5.6, "oxygen_bond_angstrom": 2.292, "share_of_its_oxygens_on_Si": 0.05, "share_of_its_oxygens_on_Hf": 0.85}, "Sn": {"effective_coordination_number": 4.52, "oxygen_bond_angstrom": 2.004, "share_of_its_oxygens_on_Si": 0.06, "share_of_its_oxygens_on_Hf": 0.83}}, "Si_O_Si_bridges": 45, "oxygens_on_one_Si": 6, "O_O_bonds": 0}, "structure_from_the_learned_potentials": {"cell_angstrom": [10.5, 10.5, 30.0], "elements": "O O O O O O O O Si O Si O O O Si O Si O O Si O Si O O Si Si Si O O O Si O O O Si O Si O O O Si O O O O O O O O Si Si Si Si O Si O O O O Si O O Si O Si O Si O O O Si Si Hf O O Hf Hf O O O O Hf O O O O O Hf O Hf O O O O Hf O O Hf O Hf O Hf O O O O O O Hf O O O O Hf Hf Hf O Hf O O Hf O O O Hf O Hf O O O Hf Hf O O Hf O Hf O O O Hf O Hf O Sn O O O O O Sn O O O Sn Sn O O Ce O Ce O O Ce O O Ce O", "tags": "001010101101101100101000000111100101010101101000101000101111001110101011212122221212212111121121211212122211222212112122112122122122112111121211111111111111111111111111", "positions_angstrom": [[5.346, 7.885, 5.808], [6.791, 5.822, 6.209], [5.898, 0.263, 10.226], [0.037, 2.566, 7.024], [4.741, 5.916, 10.89], [3.437, 4.273, 8.443], [9.752, 4.879, 10.279], [1.665, 0.792, 6.056], [3.652, 8.918, 11.45], [8.666, 0.028, 10.474], [1.586, 2.216, 6.818], [7.207, 5.088, 10.096], [0.085, 8.987, 11.029], [2.336, 8.826, 7.554], [7.392, 0.797, 9.847], [2.263, 2.218, 12.941], [7.77, 0.373, 6.657], [4.191, 5.452, 6.185], [6.245, 4.105, 12.261], [1.474, 7.513, 8.031], [5.48, 1.667, 12.325], [8.383, 5.905, 6.478], [7.542, 0.557, 8.252], [5.347, 9.317, 8.005], [9.937, 8.491, 6.268], [5.214, 8.133, 9.119], [2.143, 9.734, 6.193], [8.873, 5.059, 12.974], [7.245, 4.905, 15.329], [3.851, 8.446, 9.924], [9.947, 10.425, 11.436], [5.153, 6.782, 8.204], [8.458, 3.424, 8.344], [0.343, 3.729, 12.39], [2.932, 2.97, 9.258], [3.527, 0.049, 11.415], [5.375, 6.476, 6.607], [6.826, 6.647, 12.322], [8.534, 5.994, 8.103], [0.04, 2.935, 15.262], [9.028, 3.075, 6.846], [7.411, 2.251, 10.622], [1.836, 3.262, 10.406], [8.937, 9.77, 6.358], [0.418, 6.464, 12.012], [9.098, 7.178, 5.732], [3.725, 9.862, 5.752], [1.899, 6.135, 7.251], [7.363, 9.179, 12.62], [8.52, 4.809, 9.214], [6.384, 8.137, 11.854], [2.922, 4.879, 7.012], [5.168, 9.394, 6.376], [10.449, 7.977, 7.723], [8.456, 9.537, 13.766], [0.84, 8.941, 5.489], [6.443, 8.174, 10.21], [2.307, 8.189, 12.023], [9.589, 10.416, 13.02], [1.233, 2.529, 11.709], [6.382, 10.398, 5.943], [2.355, 1.893, 8.205], [1.049, 7.701, 11.096], [4.165, 2.252, 10.044], [6.805, 2.612, 12.12], [8.192, 1.866, 6.149], [4.722, 1.078, 11.014], [2.261, 3.598, 6.22], [1.464, 7.203, 9.628], [8.988, 4.465, 5.994], [10.022, 5.061, 11.864], [6.16, 5.426, 11.32], [3.951, 2.427, 24.086], [7.964, 2.423, 13.233], [2.662, 4.18, 24.456], [3.038, 5.209, 16.859], [1.285, 4.179, 22.986], [0.163, 9.429, 22.689], [7.943, 5.922, 22.495], [7.937, 9.424, 22.495], [7.339, 10.093, 18.504], [3.948, 9.427, 24.086], [2.244, 5.132, 14.826], [5.416, 5.928, 22.688], [5.102, 7.677, 24.507], [5.652, 2.315, 17.915], [2.689, 9.427, 22.503], [4.678, 8.444, 16.683], [6.555, 4.095, 20.876], [3.576, 1.321, 17.455], [6.486, 7.511, 20.797], [7.907, 7.676, 24.447], [7.846, 10.246, 15.09], [4.965, 4.968, 17.392], [1.284, 7.68, 22.988], [10.285, 2.426, 19.453], [2.656, 0.677, 24.457], [2.297, 9.528, 20.118], [2.959, 9.66, 17.88], [3.953, 5.927, 24.084], [6.341, 0.55, 20.834], [6.536, 4.179, 22.981], [1.553, 0.74, 20.862], [10.348, 7.68, 24.511], [5.104, 4.178, 24.508], [2.659, 7.68, 24.459], [3.934, 1.149, 19.514], [4.11, 8.934, 20.257], [9.196, 9.427, 24.078], [2.693, 5.931, 22.502], [0.166, 2.43, 22.69], [5.412, 9.429, 22.691], [9.861, 5.74, 15.297], [9.198, 2.428, 24.079], [7.699, 6.878, 15.133], [8.739, 3.705, 14.513], [5.099, 0.678, 24.51], [5.725, 2.306, 20.016], [7.906, 0.68, 24.443], [10.346, 0.678, 24.507], [2.499, 2.541, 20.333], [0.451, 9.766, 18.879], [7.909, 4.181, 24.456], [9.075, 3.996, 17.538], [6.529, 0.679, 22.978], [7.94, 2.436, 22.495], [9.818, 5.973, 17.379], [0.168, 5.93, 22.695], [10.35, 4.177, 24.509], [10.087, 5.876, 19.449], [1.283, 0.679, 22.986], [9.198, 5.926, 24.081], [5.501, 7.863, 18.337], [4.176, 3.672, 20.246], [6.532, 7.679, 22.977], [8.196, 7.025, 16.977], [7.209, 0.654, 16.702], [2.199, 2.652, 18.381], [1.422, 7.808, 20.787], [2.691, 2.425, 22.504], [0.287, 2.682, 17.448], [5.413, 2.429, 22.69], [5.989, 9.178, 19.919], [1.344, 4.18, 20.857], [1.949, 3.172, 14.616], [5.127, 0.032, 16.607], [0.535, 7.574, 16.982], [1.094, 4.687, 17.339], [7.156, 5.111, 18.732], [7.447, 2.494, 15.929], [6.723, 3.977, 17.099], [9.274, 1.05, 17.411], [3.333, 2.984, 16.049], [3.048, 5.972, 18.912], [1.475, 5.979, 20.084], [1.12, 9.555, 16.985], [1.549, 1.031, 16.65], [1.39, 9.105, 15.051], [5.306, 5.822, 19.708], [9.109, 8.113, 14.258], [0.954, 7.149, 14.672], [0.44, 1.2, 11.245], [6.014, 7.843, 15.389], [8.712, 4.094, 20.085], [3.228, 7.112, 16.253], [4.902, 8.546, 12.383], [9.157, 0.546, 19.491], [7.742, 2.319, 19.466]]}, "structure_after_r2SCAN": {"cell_angstrom": [10.5, 10.5, 30.0], "elements": "O O O O O O O O Si O Si O O O Si O Si O O Si O Si O O Si Si Si O O O Si O O O Si O Si O O O Si O O O O O O O O Si Si Si Si O Si O O O O Si O O Si O Si O Si O O O Si Si Hf O O Hf Hf O O O O Hf O O O O O Hf O Hf O O O O Hf O O Hf O Hf O Hf O O O O O O Hf O O O O Hf Hf Hf O Hf O O Hf O O O Hf O Hf O O O Hf Hf O O Hf O Hf O O O Hf O Hf O Sn O O O O O Sn O O O Sn Sn O O Ce O Ce O O Ce O O Ce O", "tags": "001010101101101100101000000111100101010101101000101000101111001110101011212122221212212111121121211212122211222212112122112122122122112111121211111111111111111111111111", "positions_angstrom": [[5.346, 7.885, 5.808], [6.791, 5.822, 6.209], [5.86, 0.226, 10.224], [0.037, 2.566, 7.024], [4.749, 5.92, 10.934], [3.437, 4.273, 8.443], [9.78, 4.879, 10.234], [1.665, 0.792, 6.056], [3.68, 8.88, 11.466], [8.622, 0.0, 10.469], [1.586, 2.216, 6.818], [7.219, 5.073, 10.108], [0.137, 8.968, 10.895], [2.336, 8.826, 7.554], [7.35, 0.766, 9.828], [2.31, 2.124, 12.669], [7.77, 0.373, 6.657], [4.191, 5.452, 6.185], [6.253, 4.062, 12.253], [1.474, 7.513, 8.031], [5.511, 1.629, 12.33], [8.383, 5.905, 6.478], [7.542, 0.557, 8.252], [5.347, 9.317, 8.005], [9.937, 8.491, 6.268], [5.214, 8.133, 9.119], [2.143, 9.734, 6.193], [8.858, 5.096, 12.895], [7.562, 4.574, 15.05], [3.86, 8.446, 9.932], [9.97, 10.395, 11.322], [5.153, 6.782, 8.204], [8.458, 3.424, 8.344], [0.242, 3.646, 12.354], [2.932, 2.97, 9.258], [3.54, 0.001, 11.472], [5.375, 6.476, 6.607], [6.863, 6.599, 12.319], [8.534, 5.994, 8.103], [0.364, 2.597, 15.035], [9.028, 3.075, 6.846], [7.325, 2.25, 10.512], [1.766, 3.333, 10.323], [8.937, 9.77, 6.358], [0.486, 6.406, 11.945], [9.098, 7.178, 5.732], [3.725, 9.862, 5.752], [1.899, 6.135, 7.251], [7.456, 9.098, 12.555], [8.52, 4.809, 9.214], [6.413, 8.093, 11.841], [2.922, 4.879, 7.012], [5.168, 9.394, 6.376], [10.449, 7.977, 7.723], [8.668, 9.325, 13.618], [0.84, 8.941, 5.489], [6.45, 8.146, 10.203], [2.333, 8.117, 12.007], [9.719, 10.334, 12.916], [1.182, 2.511, 11.574], [6.382, 10.398, 5.943], [2.355, 1.893, 8.205], [1.082, 7.676, 11.047], [4.109, 2.234, 10.105], [6.823, 2.581, 12.046], [8.192, 1.866, 6.149], [4.706, 1.048, 11.037], [2.261, 3.598, 6.22], [1.51, 7.154, 9.606], [8.988, 4.465, 5.994], [10.032, 5.057, 11.809], [6.156, 5.388, 11.317], [4.367, 2.046, 23.694], [8.108, 2.338, 12.991], [3.078, 3.799, 24.064], [3.4, 4.919, 16.541], [1.702, 3.798, 22.594], [0.58, 9.049, 22.298], [8.359, 5.542, 22.104], [8.354, 9.043, 22.103], [7.741, 9.743, 18.23], [4.364, 9.046, 23.695], [2.603, 4.803, 14.542], [5.833, 5.547, 22.296], [5.518, 7.296, 24.115], [5.984, 1.981, 17.536], [3.106, 9.047, 22.112], [5.047, 8.13, 16.316], [6.949, 3.736, 20.491], [3.928, 0.972, 17.121], [6.864, 7.14, 20.413], [8.324, 7.295, 24.056], [8.131, 9.947, 14.996], [5.308, 4.66, 17.086], [1.701, 7.299, 22.596], [10.589, 2.122, 19.176], [3.073, 0.297, 24.066], [2.66, 9.142, 19.747], [3.27, 9.354, 17.533], [4.37, 5.546, 23.692], [6.73, 0.197, 20.467], [6.953, 3.798, 22.589], [1.933, 0.371, 20.476], [10.764, 7.299, 24.119], [5.52, 3.797, 24.117], [3.076, 7.299, 24.067], [4.34, 0.807, 19.17], [4.472, 8.524, 19.864], [9.612, 9.046, 23.687], [3.11, 5.55, 22.111], [0.582, 2.049, 22.298], [5.828, 9.049, 22.299], [10.329, 5.36, 14.937], [9.614, 2.048, 23.688], [7.951, 6.523, 14.554], [9.103, 3.437, 14.27], [5.516, 0.298, 24.119], [6.113, 1.951, 19.668], [8.322, 0.299, 24.052], [10.763, 0.298, 24.116], [2.905, 2.178, 19.991], [0.793, 9.407, 18.55], [8.325, 3.8, 24.065], [9.478, 3.713, 17.247], [6.946, 0.298, 22.587], [8.356, 2.056, 22.104], [10.104, 5.716, 16.968], [0.585, 5.55, 22.303], [10.767, 3.796, 24.118], [10.378, 5.61, 19.072], [1.699, 0.298, 22.594], [9.614, 5.546, 23.69], [5.887, 7.547, 17.957], [4.563, 3.343, 19.85], [6.948, 7.298, 22.586], [8.528, 6.694, 16.436], [7.513, 0.414, 16.536], [2.508, 2.236, 18.068], [1.796, 7.416, 20.394], [3.108, 2.044, 22.112], [0.621, 2.353, 17.165], [5.83, 2.049, 22.298], [6.344, 8.818, 19.576], [1.731, 3.829, 20.449], [2.267, 2.846, 14.454], [5.487, -0.304, 16.325], [0.884, 7.278, 16.623], [1.495, 4.38, 17.095], [7.517, 4.824, 18.363], [7.902, 2.213, 15.693], [7.038, 3.678, 16.774], [9.705, 0.692, 17.151], [3.735, 2.674, 15.765], [3.425, 5.693, 18.562], [1.783, 5.61, 19.626], [1.422, 9.287, 16.636], [1.923, 0.735, 16.241], [1.721, 8.835, 14.719], [5.636, 5.493, 19.384], [9.361, 7.884, 13.911], [1.428, 6.834, 14.379], [0.401, 1.2, 11.062], [6.299, 7.502, 14.98], [9.066, 3.781, 19.674], [3.55, 6.82, 15.899], [4.938, 8.506, 12.394], [9.544, 0.189, 19.214], [8.066, 1.969, 18.994]]}, "run_times": ["melt and quench of 2 cells with the learned potential PET-MAD, 64 runs (168 atoms): 2,200 to 5,643 s each on 4 vCPUs (AMD EPYC, Intel Xeon).", "r²SCAN relaxation, 127 runs (168 atoms): 482 to 7,716 s each on 16 vCPUs (AMD EPYC, Intel Xeon).", "HSE06 single point, 4 runs (168 atoms): 494 to 1,278 s each on 16 vCPUs (AMD EPYC, Intel Xeon)."]}